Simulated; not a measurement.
{"material": "Y(0001) on TaSi₂(0001) (C40 structure)", "family": "metal films on ceramics with which they would react", "design": {"metal": "Y(0001)", "substrate": "TaSi2(0001)"}, "interface": "Y(0001) on TaSi₂(0001) (C40 structure)", "metal_structure": "hcp", "model": "A clean film on a clean face, at 0 K. It is strained to a common cell with at least six of its atoms to a layer, and never to a smaller one or a multiple of that, even where the two lattices match, so it usually meets the face at many different sites. The work of adhesion is the work to part them, or twice the metal's surface energy if that is less. The contact angle follows from it by the Young–Dupré equation.", "method": "r²SCAN+rVV10 with PAW at 450 eV, in the DFT code. The learned potential PET-MAD searched for the face's reconstruction and the film's placing, and DFT relaxed the lowest that it found, with the ceramic's lower half held and the film's outer layers rigid. There is no dipole correction. Each material's crystal and surface energy, and an insulator's band edges, were calculated once beforehand, and aren't among this design's timed runs.", "check_against_measurements": {"summary": "This method failed its check. On 45 pairs that would react, changes in the work of adhesion were 1.3 J/m² from those of liquid drops, mostly read at second hand, where 0.45 was allowed and predicting none gives 0.94. Under half of the large changes had the right sign. The drops' works were divided by 0.78, for temperature. A real drop lies on the products of its reaction, while this film lies on the unreacted crystal. The angle was not scored, and the height and any barrier are unchecked.", "properties": {}}, "work_of_adhesion_J_per_m2": 2.42, "work_to_part_J_per_m2": 3.45, "work_to_part_before_sides_relax_J_per_m2": 3.75, "work_to_part_by_PET_MAD_J_per_m2": 2.89, "given_back_as_sides_relax_J_per_m2": {"film": 0.1, "ceramic": 0.2}, "contact_angle_degrees": 0, "metal_surface_energy_J_per_m2": 1.21, "ceramic_surface_energy_mean_of_both_faces_J_per_m2": 2.76, "first_layer_above_highest_ceramic_atom_angstrom": 2.25, "first_layer_to_nearest_ceramic_atom": {"Y–Ta": {"least_angstrom": 2.97, "mean_angstrom": 3.24, "film_atoms": 7, "film_atoms_near_the_least": 4, "near_means_within_angstrom": 0.35}, "Y–Si": {"least_angstrom": 2.66, "mean_angstrom": 2.82, "film_atoms": 7, "film_atoms_near_the_least": 7, "near_means_within_angstrom": 0.35}}, "in_the_top_angstrom_of_a_cell_of_the_bare_face": "2 Si and 1 Ta", "area_angstrom2": 78.7, "film_principal_strains": [-0.0173, -0.0173], "angle_as_laid_between_film_shortest_in_plane_bond_and_face_shortest_repeat_degrees": 19.1, "k_mesh": [3, 3, 1], "crystals": ["TaSi₂ is indexed in P6422, with a = 4.767 Å, c = 6.556 Å, as DFT relaxed it. It started from the Crystallography Open Database's entry 1532207, which PET-MAD relaxed first."], "structure_relaxed_by_PET_MAD": {"cell_angstrom": [[9.533, 0.0, 0.0], [-4.767, 8.256, 0.0], [0.0, 0.0, 33.337]], "elements": ["Ta", "Ta", "Ta", "Ta", "Si", "Si", "Si", "Si", "Si", "Si", "Si", "Si", "Ta", "Ta", "Ta", "Ta", "Si", "Si", "Si", "Si", "Si", "Si", "Si", "Si", "Ta", "Ta", "Ta", "Ta", "Si", "Si", "Si", "Si", "Si", "Si", "Si", "Si", "Ta", "Ta", "Ta", "Ta", "Si", "Si", "Si", "Si", "Si", "Si", "Si", "Si", "Ta", "Ta", "Ta", "Ta", "Si", "Si", "Si", "Si", "Si", "Si", "Si", "Si", "Ta", "Ta", "Ta", "Ta", "Si", "Si", "Si", "Si", "Si", "Si", "Si", "Si", "Y", "Y", "Y", "Y", "Y", "Y", "Y", "Y", "Y", "Y", "Y", "Y", "Y", "Y", "Y", "Y", "Y", "Y", "Y", "Y", "Y", "Y", "Y", "Y", "Y", "Y", "Y", "Y"], "positions_angstrom": [[2.385, 0.001, 5.676], [0.001, 4.129, 5.676], [7.151, 0.001, 5.676], [4.768, 4.129, 5.676], [0.022, 1.412, 5.501], [-2.362, 5.54, 5.501], [4.788, 1.412, 5.501], [2.405, 5.54, 5.501], [2.365, 2.716, 5.5], [-0.019, 6.844, 5.5], [7.131, 2.716, 5.5], [4.748, 6.844, 5.5], [-1.191, 2.064, 7.782], [-3.574, 6.192, 7.782], [3.576, 2.064, 7.782], [1.192, 6.192, 7.782], [1.261, 3.483, 7.76], [-1.122, 7.611, 7.76], [6.027, 3.483, 7.76], [3.644, 7.611, 7.76], [1.124, 0.645, 7.76], [-1.26, 4.773, 7.76], [5.89, 0.645, 7.76], [3.507, 4.773, 7.76], [1.192, 2.064, 9.962], [-1.192, 6.192, 9.962], [5.958, 2.064, 9.962], [3.575, 6.192, 9.962], [3.632, 0.655, 9.962], [1.249, 4.783, 9.962], [8.399, 0.655, 9.962], [6.016, 4.783, 9.962], [-1.249, 3.473, 9.962], [-3.632, 7.601, 9.962], [3.518, 3.473, 9.962], [1.134, 7.601, 9.962], [2.374, 0.003, 12.158], [-0.003, 4.124, 12.147], [7.148, 0.002, 12.146], [4.77, 4.122, 12.16], [0.015, 1.304, 12.169], [-2.391, 5.451, 12.173], [4.739, 1.334, 12.157], [2.423, 5.416, 12.114], [2.408, 2.79, 12.16], [-0.044, 6.968, 12.117], [7.132, 2.821, 12.168], [4.777, 6.928, 12.168], [-1.192, 2.069, 14.344], [-3.576, 6.193, 14.404], [3.571, 2.056, 14.427], [1.187, 6.186, 14.179], [1.251, 3.412, 14.288], [-1.144, 7.606, 14.354], [5.999, 3.515, 14.39], [3.634, 7.623, 14.327], [1.144, 0.615, 14.394], [-1.248, 4.761, 14.341], [5.894, 0.712, 14.285], [3.517, 4.772, 14.343], [1.255, 2.05, 16.487], [-1.124, 6.132, 16.452], [5.928, 2.068, 16.468], [3.479, 6.241, 16.431], [3.655, 0.558, 16.745], [1.199, 4.803, 16.27], [8.244, 0.672, 16.562], [5.948, 4.872, 16.718], [-1.097, 3.404, 16.639], [-3.624, 7.531, 16.739], [3.526, 3.582, 16.702], [1.163, 7.57, 16.269], [2.767, 15.322, 19.219], [4.737, 9.112, 19.13], [5.652, 12.663, 18.93], [10.917, 8.072, 18.92], [8.358, 10.403, 19.248], [9.114, 13.854, 19.237], [2.251, 11.722, 19.144], [3.569, 13.174, 22.07], [0.81, 15.527, 22.105], [6.229, 10.811, 22.062], [6.934, 14.354, 22.012], [8.992, 8.462, 22.127], [9.67, 12.009, 22.134], [2.817, 9.624, 22.065], [2.846, 15.144, 24.995], [4.888, 9.246, 24.995], [5.57, 12.785, 24.995], [11.017, 8.067, 24.995], [8.293, 10.426, 24.995], [8.974, 13.964, 24.995], [2.165, 11.605, 24.995], [3.527, 13.178, 27.837], [0.803, 15.537, 27.837], [6.25, 10.819, 27.837], [6.931, 14.357, 27.837], [8.974, 8.46, 27.837], [9.655, 11.998, 27.837], [2.846, 9.64, 27.837]]}, "structure_relaxed_by_DFT": {"cell_angstrom": [[9.533, 0.0, 0.0], [-4.767, 8.256, 0.0], [0.0, 0.0, 33.337]], "elements": ["Ta", "Ta", "Ta", "Ta", "Si", "Si", "Si", "Si", "Si", "Si", "Si", "Si", "Ta", "Ta", "Ta", "Ta", "Si", "Si", "Si", "Si", "Si", "Si", "Si", "Si", "Ta", "Ta", "Ta", "Ta", "Si", "Si", "Si", "Si", "Si", "Si", "Si", "Si", "Ta", "Ta", "Ta", "Ta", "Si", "Si", "Si", "Si", "Si", "Si", "Si", "Si", "Ta", "Ta", "Ta", "Ta", "Si", "Si", "Si", "Si", "Si", "Si", "Si", "Si", "Ta", "Ta", "Ta", "Ta", "Si", "Si", "Si", "Si", "Si", "Si", "Si", "Si", "Y", "Y", "Y", "Y", "Y", "Y", "Y", "Y", "Y", "Y", "Y", "Y", "Y", "Y", "Y", "Y", "Y", "Y", "Y", "Y", "Y", "Y", "Y", "Y", "Y", "Y", "Y", "Y"], "positions_angstrom": [[2.385, 0.001, 5.676], [0.001, 4.129, 5.676], [7.151, 0.001, 5.676], [4.768, 4.129, 5.676], [0.022, 1.412, 5.501], [-2.362, 5.54, 5.501], [4.788, 1.412, 5.501], [2.405, 5.54, 5.501], [2.365, 2.716, 5.5], [-0.019, 6.844, 5.5], [7.131, 2.716, 5.5], [4.748, 6.844, 5.5], [-1.191, 2.064, 7.782], [-3.574, 6.192, 7.782], [3.576, 2.064, 7.782], [1.192, 6.192, 7.782], [1.261, 3.483, 7.76], [-1.122, 7.611, 7.76], [6.027, 3.483, 7.76], [3.644, 7.611, 7.76], [1.124, 0.645, 7.76], [-1.26, 4.773, 7.76], [5.89, 0.645, 7.76], [3.507, 4.773, 7.76], [1.192, 2.064, 9.962], [-1.192, 6.192, 9.962], [5.958, 2.064, 9.962], [3.575, 6.192, 9.962], [3.632, 0.655, 9.962], [1.249, 4.783, 9.962], [8.399, 0.655, 9.962], [6.016, 4.783, 9.962], [-1.249, 3.473, 9.962], [-3.632, 7.601, 9.962], [3.518, 3.473, 9.962], [1.134, 7.601, 9.962], [2.373, 0.002, 12.16], [-0.001, 4.131, 12.142], [7.145, 0.006, 12.14], [4.774, 4.134, 12.158], [0.012, 1.31, 12.168], [-2.383, 5.466, 12.169], [4.744, 1.351, 12.177], [2.414, 5.413, 12.121], [2.402, 2.783, 12.175], [-0.036, 6.98, 12.123], [7.136, 2.825, 12.167], [4.764, 6.927, 12.164], [-1.193, 2.072, 14.337], [-3.58, 6.201, 14.392], [3.572, 2.07, 14.474], [1.191, 6.198, 14.198], [1.253, 3.424, 14.304], [-1.135, 7.619, 14.37], [6.009, 3.51, 14.398], [3.644, 7.637, 14.326], [1.139, 0.626, 14.4], [-1.26, 4.767, 14.338], [5.891, 0.714, 14.31], [3.512, 4.77, 14.357], [1.22, 2.046, 16.484], [-1.123, 6.13, 16.446], [5.959, 2.092, 16.491], [3.475, 6.259, 16.417], [3.684, 0.55, 16.838], [1.196, 4.803, 16.292], [8.232, 0.689, 16.602], [5.952, 4.881, 16.726], [-1.071, 3.429, 16.646], [-3.609, 7.505, 16.773], [3.463, 3.613, 16.831], [1.165, 7.576, 16.302], [2.785, 15.349, 19.172], [4.749, 9.045, 19.095], [5.728, 12.624, 18.906], [10.936, 8.063, 18.912], [8.424, 10.373, 19.323], [9.168, 13.728, 19.126], [2.338, 11.72, 19.114], [3.598, 13.158, 22.09], [0.831, 15.502, 22.093], [6.224, 10.78, 22.045], [6.989, 14.328, 21.977], [9.01, 8.406, 22.136], [9.7, 12.001, 22.145], [2.807, 9.614, 22.071], [2.851, 15.124, 24.948], [4.893, 9.227, 24.948], [5.574, 12.765, 24.948], [11.022, 8.047, 24.948], [8.298, 10.406, 24.948], [8.979, 13.945, 24.948], [2.17, 11.586, 24.948], [3.532, 13.158, 27.79], [0.808, 15.517, 27.79], [6.255, 10.8, 27.79], [6.936, 14.338, 27.79], [8.979, 8.441, 27.79], [9.66, 11.979, 27.79], [2.851, 9.62, 27.79]]}, "work_of_adhesion_is_capped": "The calculated work to part is larger than the metal's own work of cohesion, so the work of adhesion is the latter. The work to part is the interface's, and a margin of under about 0.1 J/m² doesn't settle which would break first.", "notes_on_the_results": {"warnings": ["By PET-MAD's energies of known phases, these two would react, by 0.51 eV an atom. This is their contact before any new phase has grown."]}, "run_times": ["search of a film's placings with PET-MAD (100 atoms): 37 s on 16 vCPUs (Intel Xeon).", "r²SCAN+rVV10 relaxation of a slab, 5 runs (28 to 100 atoms): 31 to 260 s each on 16 vCPUs (AMD EPYC, Intel Xeon)."]}